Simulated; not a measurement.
{"formula": "HfZrAsP", "space_group": "P6_3mc", "property": "optical response and colour of a metal", "method": {"name": "r²SCAN", "program": "dft", "known_error": "In our tests on 21 metals, its reflectance near 633 nm missed the measured one by 4 percentage points in the median, but by 19 to 28 in copper, TiN and AuAl₂, and in an earlier test by 38 in VN."}, "notes": ["The spectrum is that of independent particles, without local fields or spin–orbit coupling. The free electrons' damping isn't calculated, but taken as 0.1 eV. The transitions between bands are smeared by 0.1 eV, and their lifetimes, which would smooth peaks and dips, are left out.", "A reflectance is a flat surface's at normal incidence, and the colour is that of its mirror reflection in daylight. They and ε are means over polarisations. The film is free-standing and has that mean ε, and the sunlight is AM1.5G. The sphere is far smaller than the wavelength, and a value for a range is a mean over photon energy. The dip is the lowest clear local minimum from 390 to 750 nm, and its place is only rough.", "The lowest plasmon is taken as the first energy at which ε₁ rises through zero with an ε₂ under 2, or under 5 if that zero is sharp. The strongest peak of energy loss can lie far higher. Over 8 eV ε₁ often grazes zero, so the plasmon can be many eV wide, and another zero could have counted. Its energy hasn't been tested against measurement."], "structure": {"cell": {"a": 3.737, "c": 12.631}, "sites": [["Hf", "2b", "1/3", "2/3", 0], ["Zr", "2b", "1/3", "2/3", 0.2762], ["As", "2b", "1/3", "2/3", 0.6361], ["P", "2a", 0, 0, 0.3903]], "relaxed_in": "r²SCAN", "starting_structure": "a calculated one from the Open Quantum Materials Database"}, "values": {"unscreened_plasma_energy_of_free_electrons_eV": 3.07, "least_unscreened_plasma_energy_over_polarisations_eV": 2.41, "polarisation_of_plasmon_and_onset": "across c", "lowest_plasmon_eV": 19.15, "interband_onset_eV": null, "reflectance_percent": {"450 nm": 43, "550 nm": 48, "633 nm": 48, "650 nm": 48}, "permittivity_at_633_nm": {"ε1": 3.4, "ε2": 17}, "dip_in_reflectance": {"wavelength_nm": 400, "reflectance_percent": 41}, "interband_ε2": {"0.5 eV": 50, "0.75 eV": 40, "1 eV": 34, "1.25 eV": 28, "1.5 eV": 23, "2 eV": 17, "3 eV": 11, "5 eV": 9.6}, "colour_CIELAB": {"L*": 74, "a*": -1, "b*": 4, "C*": 4}, "sunlight_absorbed_by_an_opaque_piece_percent": 46, "daylight_through_a_10_nm_film_percent": 26, "width_of_hyperbolic_range_eV": 0.0, "absorption_of_a_small_sphere_in_water_um2_per_um3": {"400 to 700 nm": 16, "700 to 1350 nm": 5.5}, "mean_interband_ε2_from_800_to_2500_nm": 34}, "ground_state": {"method": "r²SCAN", "program": "dft", "energy_above_hull_meV_per_atom": 0, "magnetic_order": "none"}, "notes_on_the_results": {"notes": ["The free electrons' plasma energy is 3.07 eV (3.3 across c and 2.4 along c). The plasmon is given for light polarised across c, where the crystal conducts best. That polarisation's ε₁ first rises through zero at 1.92 eV, but with an ε₂ of 12 that is too damped to count as a plasmon. The lowest zero that is sharp, or has little loss, is the plasmon at 19.15 eV.", "Up to 8 eV, the mean ε₂ of the transitions between bands has a local peak of 14 at 3.6 eV. For light polarised across c, the ε₂ of the transitions between bands is already over 1 at 0.3 eV, the lowest energy that is looked at, so no onset is given. A clear window, in which it stays under 1 just above the plasmon, is looked for only where the plasmon lies under 5 eV.", "At 633 nm, depending on the polarisation, it reflects 45% across c and 54% along c, a contrast of 9 points.", "The absorption of a small sphere of it in water has no strong, clear peak between 0.5 and 5 eV, but rises to 51 μm² per μm³ by 5 eV. The sphere's plasmon needs ε₁ near −3.5 and a small ε₂.", "From 0.38 eV to 1.91 eV, ε₁ is negative for one polarisation and positive for another, and that is the widest of several such stretches. But to count as hyperbolic it has to be larger in size than ε₂ in both, and no such range is 0.05 eV wide. Within that stretch it comes nearest at 1.56 eV, where ε is −7.3 + 19i across c and 13 + 26i along c."]}, "run_times": {"this_property": ["r²SCAN single point with independent-particle optics (8 atoms, 576 k-points, 125 bands, k·p interpolation between the k-points): 81 s on 4 vCPUs (AMD EPYC)."]}}